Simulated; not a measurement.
{"step": "H2O2* → OOH* + H*", "face": "Rh(111)", "about": "Part of a network of reactions for the thermal atomic layer deposition of Rh on itself. The slab was cut from the crystal at rev-vdW-DF2's lattice (a = 3.811 Å), and is 6.6 Å thick, with its lowest 50% of atoms held. In rev-vdW-DF2's tests of this slab with Cl, CO and an adatom, a finer k-mesh than the energies' moved an energy of adsorption by up to 0.01 eV (0.6%), a wider cell (where the site was the same) by 0.04 eV (2.1%), and more held layers by 0.06 eV (3.0%), where the percentages are of those energies' mean size. The clean slab has no moment in rev-vdW-DF2, but r²SCAN+rVV10 has a magnetic state that is 3 meV an atom lower, which isn't used.", "method": "Plane-wave PAW DFT in our DFT code. rev-vdW-DF2 made the structures and vibrations, from starts that learned potentials proposed, and r²SCAN+rVV10, optB88-vdW and RPBE are single points on those structures. optB88-vdW is close kin to rev-vdW-DF2, so their agreement shows little, and RPBE has no dispersion, so it binds large fragments too weakly. A star marks what is adsorbed. Each fragment is alone in its cell on a clean face, where a film that grows is crowded and rough. Energies are electronic, with no zero-point energy unless they say so. The slab is Rh64, with its lowest 32 atoms held, in a cell of 1.01 nm² by 22.5 Å, with a dipole correction. Its k-mesh is 2×2 shifted for structures and 3×3 shifted for energies, which are extrapolated from a Gaussian smearing of 0.2 eV. Each energy had a search for lower electronic states. rev-vdW-DF2's also tested for a magnet, and the other methods have spin only where it found one. Wavenumbers are with the slab held still, so by the reduced mass the stretch of a bond to one of its atoms is too low, by up to about half where that atom is much the lighter. Reactants and products are each at their lowest found, and apart, from runs that aren't among those timed here. Free molecules and solids were relaxed in rev-vdW-DF2 too, in cells and meshes of their own, and each method has one cutoff for them and the slab. Atoms count as bonded within 1.22 times the sum of their covalent radii plus 0.1 Å, and hollows of different stacking aren't told apart.", "search": "The learned potential PET-MAD began 18 scans and 40 guesses with the bonds half made, and refined the lowest, which it also tried at 24 other places. Another learned potential climbed from 32 copies of the lowest tops. DFT tried 2 of the lowest paths, and a lower one may exist. Moves between sites and conformers are taken to be faster than the step. One calculator jumped between all these structures, which is the likely cause of any warning on its trajectory's energy.", "known_errors": ["Against 15 barriers of small molecules on Ru, Rh, Ir and NiAl, derived from measurements (three are those of functionals that match molecular beams, one of them RPBE), the mean absolute error was 0.41 eV (46% of the mean size) in rev-vdW-DF2, 0.50 (55%) in r²SCAN+rVV10, 0.35 (39%) in optB88-vdW and 0.16 (18%) in RPBE. On average rev-vdW-DF2 put the 7 from the gas 0.56 eV (77%) too low, the 5 splittings on the surface 0.29 eV (31%) too low and the 3 recombinations 0.28 eV (22%) too high. In rev-vdW-DF2, 29 differences between them of over 0.2 eV (0.87 on average) were 58% off, and 86% had the right sign. So rev-vdW-DF2 missed our pass mark (0.2 eV and 25%, with differences under 50% off and 85% right in sign). RPBE met it. Trends between faces are barely tested. No measured case had a halogen, a precursor or a large ligand, or was on Mo or a silicide.", "A random 162 steps were searched again on PET-MAD alone, about three times as hard and from another seed. In rev-vdW-DF2 its top was over 0.1 eV lower (about 14% of a typical barrier) in 24, and that much higher in 11. Only 10 of the lower ones were converged saddles that lead to the products, and those were at most 0.5 eV lower.", "As a test of the program alone, VASP made r²SCAN+rVV10 single points on the same structures for 1099 steps of smaller fragments without spin. Its barriers differed from our DFT code's by a mean 0.004 eV (0.6% of their mean size), and by at most 0.03."], "outcome": "On the lowest proposed path DFT couldn't converge this step's saddle, so the barrier is only an estimate, which may be too high or too low. The top is no stationary point: DFT relaxed it with its reacting coordinates held where PET-MAD's path was highest, and with springs on any other bond within the adsorbate that was about to part. ", "reaction_energy_eV": {"rev-vdW-DF2": -0.26, "r²SCAN+rVV10": -0.25, "optB88-vdW": -0.24, "RPBE": -0.1, "range": "0.16 eV, 75% of their mean size (0.02 eV without RPBE)", "signs": "agree"}, "in_rev-vdW-DF2": {"apart": {"H2O2*": "O to 1 Rh", "H*": "H to 3 Rh", "OOH*": "O to 3 Rh"}, "at_the_top": {"bonds_to_the_slab_Å": {"O1–Rh(s)": [2.2], "O3–Rh(s)": [2.09], "H4–Rh(s)": [1.76]}, "own_bonds_Å": {"O1–H2": 0.99, "O1–O3": 1.51}, "bader_charge_e": -0.26, "bader_charges_e": {"O1": -0.58, "H2": 0.57, "O3": -0.42, "H4": 0.18}, "work_function_eV": {"clean": 5.43, "with_it": 5.24}, "d_band_centre_of_the_bonded_atoms_when_clean_eV": -1.77, "largest_move_of_a_slab_atom_Å": 0.08, "wavenumbers_cm-1": "905i 107 145 201 254 364 514 576 643 933 1191 3471", "structure_Å": "O1 0.00 0.00 2.15; H2 -0.54 -0.73 2.53; O3 -1.02 1.10 2.06; H4 -2.06 0.45 1.38; Rh(s) 0.33 -0.60 0.06; Rh(s) -1.00 1.73 0.07; Rh(s) -2.44 -0.60 0.02"}}, "notes": ["Past the top further bonds part, to give OH* + H* + O*, so the path doesn't end at the equation's products, and any backward rate follows only from detailed balance.", "No barrier was sought between the gas and its adsorbed state."], "run_times": ["a search for a fragment's poses with the learned potential PET-MAD (68 atoms): 229 s on 16 vCPUs (AMD EPYC).", "a search for a step's saddles with the learned potential PET-MAD (68 atoms): 1,823 s on 16 vCPUs (AMD EPYC).", "rev-vdW-DF2 search for a saddle and its ends in our DFT code, with the learned potential PET-MAD choosing the steps (68 atoms): 3,337 s on 16 vCPUs (AMD EPYC).", "rev-vdW-DF2 relaxation of a slab in our DFT code (64 atoms): 27 s on 16 vCPUs (AMD EPYC).", "rev-vdW-DF2 single point on a slab in our DFT code, with a search for lower electronic states, 3 runs (64 to 68 atoms): 21 to 344 s each on 16 vCPUs (AMD EPYC).", "r²SCAN+rVV10 single point on a slab in our DFT code, with a search for lower electronic states, 2 runs (64 to 68 atoms): 103 to 146 s each on 16 vCPUs (AMD EPYC).", "optB88-vdW single point on a slab in our DFT code, with a search for lower electronic states, 2 runs (64 to 68 atoms): 43 to 64 s each on 16 vCPUs (AMD EPYC).", "RPBE single point on a slab in our DFT code, with a search for lower electronic states, 2 runs (64 to 68 atoms): 26 to 56 s each on 16 vCPUs (AMD EPYC).", "searches for saddles and their ends with a learned potential, and not DFT (68 atoms): 16 s on one shared H100.", "rev-vdW-DF2 force constants of an adsorbate by finite differences in our DFT code (68 atoms): 350 s on 16 vCPUs (AMD EPYC)."]}